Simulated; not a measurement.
{"fragment": "Ti(HCl)NCl3", "formula": "TiHNCl4", "face": "TiN(100)", "about": "Part of a network of reactions for the thermal atomic layer deposition of TiN on itself. The slab was cut from the crystal at rev-vdW-DF2's lattice (a = 4.230 Å), and is 6.4 Å thick, with its lowest 50% of atoms held and N and Ti outermost. In rev-vdW-DF2 it had the lowest surface energy of 6 endings with the film's own formula, of 6 low-index faces that aren't polar, each in its smallest cell. In rev-vdW-DF2's tests of this slab with Cl, CO and an adatom, a finer k-mesh than the energies' moved an energy of adsorption by up to 0.03 eV (1.4%), a wider cell (where the site was the same) by 0.010 eV (0.5%), and more held layers by 0.12 eV (6.2%), where the percentages are of those energies' mean size. Its low work function can bring the program's warning of density in the vacuum, but 7.5 Å more vacuum moved the energies of NH₃, NH₂ and Br by under 0.001 eV (0.1% of their binding). Vibrations are taken on a rigid slab, so by the reduced mass the stretch of a bond to one of its N, other than H's, can be a quarter or more too low.", "method": "Plane-wave PAW DFT. rev-vdW-DF2 made the structures and vibrations, from starts that learned potentials proposed, and r²SCAN+rVV10, optB88-vdW and RPBE are single points on those structures. optB88-vdW is close kin to rev-vdW-DF2, so their agreement shows little, and RPBE has no dispersion, so it binds large fragments too weakly. A star marks what is adsorbed. Each fragment is alone in its cell on a clean face, where a film that grows is crowded and rough. Energies are electronic, with no zero-point energy unless they say so. The slab is Ti48N48, with its lowest 48 atoms held, in a cell of 1.07 nm² by 25 Å, with a dipole correction. Its k-mesh is 2×2 shifted for structures and 3×3 for energies, which are extrapolated from a Gaussian smearing of 0.2 eV. Each energy had a search for lower electronic states. rev-vdW-DF2's also tested for a magnet, and the other methods have spin only where it found one. Free molecules and solids were relaxed in rev-vdW-DF2 too, in cells and meshes of their own, and each method has one cutoff for them and the slab. Atoms count as bonded within 1.22 times the sum of their covalent radii plus 0.1 Å, and hollows of different stacking aren't told apart. Wavenumbers are with the slab held still, so by the reduced mass the stretch of a bond to one of its atoms is too low, by up to about half where that atom is much the lighter.", "search": "The learned potential PET-MAD relaxed 112 starts, which were made by docking it at random sites. It then tried 96 changes to the lowest. Another learned potential relaxed 144 more starts. DFT relaxed 2 of the proposed structures.", "known_errors": ["Against 9 binding energies of H, O and small molecules on Ru, Rh and Ir, derived from measurements, the mean absolute error was 0.33 eV (29% of the mean size) in rev-vdW-DF2, 0.49 (43%) in r²SCAN+rVV10, 0.33 (29%) in optB88-vdW and 0.29 (25%) in RPBE. In rev-vdW-DF2, all of them were too strong. RPBE's error is mostly that of NH₃ and two alkanes, which it binds too weakly or not at all. In rev-vdW-DF2, 7 differences between them of over 0.2 eV (0.61 on average) were 25% off, and 100% had the right sign. So rev-vdW-DF2 missed our pass mark (0.2 eV and 25%, with differences under 50% off and 85% right in sign). Trends between faces are barely tested. No measured case had a halogen, a precursor or a large ligand, or was on Mo or a compound.", "In all 26 whole reactions that were checked against tabulated enthalpies (of metal halides, carbonyls and RuO₄), all four methods put the way from the gaseous precursor to the film too far uphill, by a mean 1.6 to 1.9 eV a molecule (47% to 57% of the mean size). Their spread doesn't show this error, and how it's shared among the steps is unknown.", "A random 75 early fragments were searched again, about three times as hard and from another seed. In rev-vdW-DF2 that found a state over 0.1 eV lower (3% of a mean formation energy) in 6 of them, by at most 0.8 eV. The larger ones among them had had about 50 to 65 starts on PET-MAD, where later ones have 112."], "first_starts_that_became_something_else_on_PET-MAD": {"TiNCl4* + H*": 38, "Ti(NH)Cl3* + Cl*": 22, "TiNCl3* + HCl*": 20, "Ti(NH)Cl4*": 8, "others": 5}, "formation_energy_eV": {"reaction": "Ti(solid) + 4 HCl(g) + NH3(g) → Ti(HCl)NCl3* + 3 H2(g)", "rev-vdW-DF2": -6.94, "r²SCAN+rVV10": -7.76, "optB88-vdW": -7.48, "RPBE": -4.94, "range": "2.82 eV, 42% of their mean size (0.82 eV without RPBE)", "signs": "agree"}, "in_rev-vdW-DF2": {"bonded": "Ti to 1 N and 4 Ti; Cl to 1 Ti (×3); N to 1 Ti", "bonds_to_the_slab_Å": {"Ti1–N(s)": [2.05], "Ti1–Ti(s)": [2.78, 3.1, 3.1, 3.27], "Cl4–Ti(s)": [2.48], "Cl5–Ti(s)": [2.5], "Cl6–Ti(s)": [2.48], "N7–Ti(s)": [1.84]}, "own_bonds_Å": {"Ti1–Cl2": 2.77, "Cl2–H3": 1.31, "Ti1–Cl4": 2.42, "Ti1–Cl5": 2.66, "Ti1–Cl6": 2.43, "Ti1–N7": 1.75}, "bader_charge_e": -1.32, "bader_charges_e": {"Ti1": 1.8, "Cl2": -0.3, "H3": 0.32, "Cl4": -0.65, "Cl5": -0.71, "Cl6": -0.65, "N7": -1.13}, "work_function_eV": {"clean": 3.17, "with_it": 4.35}, "d_band_centre_of_the_bonded_atoms_when_clean_eV": 0.79, "largest_move_of_a_slab_atom_Å": 0.38, "wavenumbers_cm-1": "44 63 82 104 109 115 141 173 188 192 207 223 232 236 273 308 324 367 623 783 2682", "structure_Å": "Ti1 0.00 0.00 2.16; Cl2 0.22 0.04 4.93; H3 1.47 0.29 4.65; Cl4 -0.25 2.39 2.45; Cl5 2.59 0.52 2.48; Cl6 0.69 -2.31 2.45; N7 -1.71 -0.34 2.04; Ti(s) -1.95 -0.39 0.22; Ti(s) 0.65 -2.10 -0.02; Ti(s) -0.21 2.19 -0.02; Ti(s) 2.38 0.48 -0.02; N(s) 0.22 0.04 0.12"}, "doubts": ["Some of these results are doubtful; see the notes after them."], "notes_on_the_results": {"doubts": ["In DFT 1 of its 2 starts didn't stay whole, and the lowest of those became Ti(NH)Cl3* + Cl*, so this minimum may be a high and short-lived one, whose energy is no guide to how strongly the face binds it."]}, "run_times": ["a search for a fragment's poses with the learned potential PET-MAD (103 atoms): 682 s on 16 vCPUs (Intel Xeon).", "relaxations with a learned potential, and not DFT (103 atoms): 17 s on one shared H100.", "rev-vdW-DF2 relaxation of a slab, 3 runs (96 to 103 atoms): 72 to 328 s each on 16 vCPUs (AMD EPYC, Intel Xeon).", "rev-vdW-DF2 single point on a slab, with a search for lower electronic states, 3 runs (96 to 103 atoms): 53 to 339 s each on 16 vCPUs (AMD EPYC, Intel Xeon).", "r²SCAN+rVV10 single point on a slab, with a search for lower electronic states, 2 runs (96 to 103 atoms): 141 to 242 s each on 16 vCPUs (AMD EPYC, Intel Xeon).", "optB88-vdW single point on a slab, with a search for lower electronic states, 2 runs (96 to 103 atoms): 53 to 90 s each on 16 vCPUs (AMD EPYC, Intel Xeon).", "RPBE single point on a slab, with a search for lower electronic states, 2 runs (96 to 103 atoms): 65 to 125 s each on 16 vCPUs (Intel Xeon).", "rev-vdW-DF2 force constants of an adsorbate by finite differences in the DFT code, 2 runs (103 atoms): 598 to 833 s each on 16 vCPUs (Intel Xeon)."]}